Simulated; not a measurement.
{"series": "Films of LuPdIn (space group P-62m) with diffuse faces", "what_changes": "the face and the current's direction", "about": "These values are gathered from the members' own records, and the series may have further members that aren't given here. A pair of members is compared in the methods that have both. The methods disagree on it if two put it in opposite orders, each by more than any stated margin, and it's otherwise too close to tell if one is within that margin. Signs are counted likewise. A percentage is null where the mean size is within the margin. Agreement between methods doesn't show that they're right.", "quantities": [{"quantity": "the resistivity at 10 nm and 295 K, in µΩ cm", "methods_and_checks": ["Plane-wave PAW DFT, on perfect crystals, each at its functional's own 0 K lattice. Each film or square line is a flawless single crystal at 295 K, with the bulk's bands, and with walls that are assumed to scatter every electron diffusely. Grain boundaries, liners, surface states and confinement are left out, so the narrowest widths only show that model's limit. It's solved in the relaxation-time approximation, in which each state takes the transport time of the nearest patch of the Fermi surface in the bulk's full Boltzmann solution for scattering by phonons. A mean is over 192 evenly spread orientations, as for long grains in series. This model passed its lab check on elemental metals' films. With diffuse faces the main method differed from 16 measured rises in resistivity of thin single-crystal films, of 6 elemental metals and nearly all from one laboratory, by 39% on average (12 too low), where our limit for passing is 50%, and gave about half of the one magnet's. It differed from 12 less certain values by a factor of 1.5 on average. An earlier study of this model missed a stricter limit on more films. Lines are unchecked. No compound has a firm check. The indices count a conventional cell whose a, b and c are 7.66, 7.66 and 3.68 Å. In r²SCAN the program warned that its phonons hadn't converged with their meshes."], "members": [{"member": "(0001), with the current along [11-20]", "r²SCAN": 61.4, "PBEsol": 63.3, "RPBE": 62.4, "r²SCAN with spin–orbit coupling": 62.9}, {"member": "(0001), with the current at right angles to [11-20]", "r²SCAN": 61.4, "PBEsol": 63.3, "RPBE": 62.4, "r²SCAN with spin–orbit coupling": 62.9}, {"member": "(10-10), with the current along [0001]", "r²SCAN": 27.1, "PBEsol": 25.6, "RPBE": 27.2, "r²SCAN with spin–orbit coupling": 28.2}, {"member": "(10-10), with the current at right angles to [0001]", "r²SCAN": 68.8, "PBEsol": 70.2, "RPBE": 68.9, "r²SCAN with spin–orbit coupling": 70.7}, {"member": "(11-20), with the current along [0001]", "r²SCAN": 27.1, "PBEsol": 25.6, "RPBE": 27.3, "r²SCAN with spin–orbit coupling": 28.2}, {"member": "(11-20), with the current at right angles to [0001]", "r²SCAN": 70.6, "PBEsol": 71.9, "RPBE": 71.0, "r²SCAN with spin–orbit coupling": 72.6}, {"member": "(10-11), with the current along [-12-10]", "r²SCAN": 65.1, "PBEsol": 66.9, "RPBE": 65.8, "r²SCAN with spin–orbit coupling": 66.8}, {"member": "(10-11), with the current at right angles to [-12-10]", "r²SCAN": 63.0, "PBEsol": 63.7, "RPBE": 63.3, "r²SCAN with spin–orbit coupling": 64.9}], "agreement": {"margin": 0.6, "all methods": {"on_each_member's_sign": {"agree": 8, "disagree": 0}, "on_each_pair's_order": {"agree": 24, "disagree": 0, "too_close_to_tell": 4}}, "PBEsol against r²SCAN": {"on_each_member's_sign": {"agree": 8, "disagree": 0}, "on_each_pair's_order": {"agree": 24, "disagree": 0, "too_close_to_tell": 4}, "mean_difference": 0.75, "mean_absolute_difference_as_percent_of_the_mean_size": 2.7, "mean_absolute_difference_in_changes_between_members_as_percent_of_their_mean_size": 8.4}, "RPBE against r²SCAN": {"on_each_member's_sign": {"agree": 8, "disagree": 0}, "on_each_pair's_order": {"agree": 26, "disagree": 0, "too_close_to_tell": 2}, "mean_difference": 0.475, "mean_absolute_difference_as_percent_of_the_mean_size": 0.9, "mean_absolute_difference_in_changes_between_members_as_percent_of_their_mean_size": 2.4}, "r²SCAN with spin–orbit coupling against r²SCAN": {"on_each_member's_sign": {"agree": 8, "disagree": 0}, "on_each_pair's_order": {"agree": 26, "disagree": 0, "too_close_to_tell": 2}, "mean_difference": 1.59, "mean_absolute_difference_as_percent_of_the_mean_size": 2.9, "mean_absolute_difference_in_changes_between_members_as_percent_of_their_mean_size": 2.2}}}]}